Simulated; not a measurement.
{"material": "amorphous SiO₂/largely crystalline HfO₂ with an oxide layer of 75% W and 25% Ge", "family": "dipole layers between amorphous silica and largely crystalline hafnia", "design": {"dopant": "W", "codopant": "Ge", "share": 25}, "added_cations_1e14_per_cm2": {"Ge": 1.81, "W": 5.44}, "method": "Learned potentials made this structure. NEP89 quenched the two films, and PET-MAD relaxed them, and then, with every mass set to 25 u, melted the middle of the stack at 5000 K, held it at 3200 K for 4.5 ps, cooled it to 1400 K in 9 ps and then to 100 K, and relaxed it. r²SCAN at 500 eV (PAW, Γ point, dipole correction) then relaxed it for up to 12 steps, towards 0.12 eV/Å. Atoms tagged 0 stayed where the potentials put them, and those tagged 2 moved as one body. The undoped stacks' and crystalline oxides' values were calculated beforehand in the DFT code, with the same PAW files. A threshold shift is the vacuum step of a blank, which is the same stack with a layer of HfO₂, less this stack's.", "check_against_measurements": "This method missed its check: for six elements, differences between mean shifts were 0.32 V off, where 0.25 was allowed and predicting no change gives 0.44. That supports a large change's direction, and not its size. The other quantities are unchecked. No measured shift was compared for Ge. No measured shift was compared for W.", "limits": "There is no silicon channel, gate metal or fixed charge, and the layer was put at the interface by hand. The potentials have no explicit long-range electrostatics. PET-MAD's energies favour large dipoles more than r²SCAN's do, so it probably exaggerates differences between layers. The slab's free faces can set its gap. The melt's height is fixed by an assumed volume for each oxide, which the added thickness mostly repeats.", "note": "This is one small glass. Its step scatters from glass to glass by 0.6 to 1.2 V, depending on the layer, so only the mean of many is a prediction. A state's shares are as the DFT code divides it among the atoms, and another division would give other shares.", "zero_of_the_shifts": "The blank only adds HfO₂ to HfO₂, which should shift nothing, yet its vacuum step lies 0.26 ± 0.05 V from that of the stack with no layer, for an unknown cause. So the zero of these shifts is unsure by about that much, and those from the blank were mostly more negative than the measured ones.", "threshold_shift_of_all_cells_V": {"mean": -0.291, "standard_error": 0.09, "cells": 120, "mean_from_the_stack_with_no_layer": -0.028}, "r2SCAN": {"vacuum_step_hafnia_less_silica_eV": 0.05, "slab_gap_eV": 1.703, "highest_filled_state_shares": {"O": 0.95, "Si": 0.0, "Hf": 0.04, "W": 0.0, "Ge": 0.0}, "lowest_empty_state_shares": {"O": 0.48, "Si": 0.02, "Hf": 0.01, "W": 0.15, "Ge": 0.34}, "threshold_shift_V": -1.891, "largest_force_left_eV_per_angstrom": 1.369, "dopants": {"Ge": {"effective_coordination_number": 3.45, "oxygen_bond_angstrom": 1.733, "share_of_its_oxygens_on_Si": 0.29, "share_of_its_oxygens_on_Hf": 0.57}, "W": {"effective_coordination_number": 4.34, "oxygen_bond_angstrom": 1.814, "share_of_its_oxygens_on_Si": 0.11, "share_of_its_oxygens_on_Hf": 0.63}}, "Si_O_Si_bridges": 45, "oxygens_on_one_Si": 6, "O_O_bonds": 0}, "structure_from_the_learned_potentials": {"cell_angstrom": [10.5, 10.5, 31.0], "elements": "O Si O Si O O Si Si O Si O Si O O O O Si O O O O Si Si O O O Si O O O O O Si O O O O Si O O O O Si O O Si Si Si O O O Si O O Si O O O O O O Si Si O O O O O Si Si Si Si O Hf O O Hf O O O Hf Hf O O O Hf O Hf O Hf O O Hf O O O O Hf O O O O O Hf Hf O O Hf Hf O O Hf Hf O Hf O O Hf O O O O O O O O Hf O Hf O Hf O O O O O O Hf O O O Hf Hf Hf O O O O O O W W Ge O O Ge O O O O W O O W O W W O O O O O O O", "tags": "001110000111110001010111100110010101011101101011111100110110000000000011112222222112121111212222121111112121222222222121111222211122121211112111111111111111111111111111111111", "positions_angstrom": [[10.264, 2.8, 5.729], [2.263, 7.018, 7.273], [5.694, 7.75, 14.901], [7.665, 0.019, 12.405], [3.376, 8.073, 11.244], [3.798, 2.827, 8.518], [10.419, 5.594, 7.768], [8.931, 3.667, 6.237], [3.517, 6.931, 6.27], [4.526, 8.905, 11.971], [5.72, 1.92, 10.035], [4.322, 2.746, 10.043], [8.415, 4.159, 11.655], [4.699, 10.169, 10.969], [2.628, 7.058, 8.853], [5.298, 7.05, 8.094], [6.586, 6.3, 8.686], [8.616, 9.3, 12.82], [7.691, 7.498, 8.751], [9.011, 6.658, 10.874], [1.378, 5.684, 7.09], [0.554, 1.045, 12.735], [5.02, 0.263, 14.073], [9.112, 2.285, 10.098], [0.537, 0.151, 11.346], [4.754, 1.205, 6.576], [3.985, 2.627, 6.914], [7.222, 10.359, 10.842], [2.055, 1.292, 13.23], [5.816, 10.239, 8.547], [1.142, 0.468, 6.359], [4.058, 9.554, 13.463], [9.658, 3.0, 8.799], [4.497, 1.728, 13.616], [2.437, 2.69, 6.365], [0.553, 5.412, 14.573], [10.167, 6.987, 8.545], [7.865, 5.641, 11.36], [10.349, 0.305, 13.969], [6.474, 0.057, 13.485], [7.506, 3.908, 5.451], [0.96, 8.106, 10.678], [5.89, 0.29, 10.075], [3.308, 9.922, 7.669], [10.479, 2.525, 12.338], [5.055, 7.336, 6.506], [0.387, 9.551, 10.189], [9.068, 7.604, 9.563], [6.69, 5.665, 10.205], [8.148, 1.578, 12.449], [9.355, 9.156, 9.849], [3.43, 4.93, 11.791], [1.452, 8.335, 6.765], [1.031, 9.946, 8.765], [2.293, 7.238, 10.437], [3.347, 1.973, 11.083], [5.306, 8.948, 6.283], [2.221, 5.751, 11.094], [5.798, 8.016, 12.24], [5.923, 6.235, 5.641], [10.247, 4.506, 8.951], [1.723, 9.815, 7.344], [6.281, 4.722, 6.212], [6.855, 5.044, 7.702], [4.933, 3.802, 6.284], [8.547, 2.899, 7.62], [9.44, 5.187, 6.547], [0.447, 2.175, 8.214], [0.943, 2.064, 6.644], [4.836, 10.209, 7.241], [3.236, 2.205, 12.7], [9.011, 2.675, 11.673], [9.726, 5.586, 19.731], [2.172, 10.415, 17.635], [0.556, 6.423, 25.486], [0.551, 8.864, 25.547], [9.305, 2.477, 25.124], [2.302, 6.472, 23.527], [4.051, 6.422, 25.484], [2.303, 1.224, 23.543], [2.302, 7.718, 25.116], [2.763, 3.14, 17.919], [7.743, 10.464, 21.942], [9.302, 9.197, 23.734], [4.444, 4.219, 18.183], [5.804, 2.476, 25.125], [3.749, 10.471, 21.858], [5.543, 0.296, 17.722], [4.845, 2.43, 20.919], [2.428, 6.625, 21.399], [5.799, 6.476, 23.526], [9.107, 7.795, 18.387], [0.555, 5.059, 24.009], [2.302, 3.942, 23.727], [7.553, 8.865, 25.549], [0.553, 3.621, 25.543], [2.506, 0.12, 19.69], [9.302, 7.72, 25.117], [5.886, 9.944, 19.754], [2.454, 7.966, 19.77], [7.534, 5.412, 21.958], [4.157, 6.8, 17.074], [4.108, 9.359, 17.899], [9.229, 6.519, 21.413], [4.053, 10.311, 24.025], [4.186, 7.819, 21.692], [9.305, 6.472, 23.53], [0.579, 4.057, 20.221], [7.554, 10.312, 24.027], [5.804, 3.947, 23.73], [7.554, 1.179, 25.502], [2.303, 2.474, 25.125], [0.553, 10.311, 24.026], [9.306, 3.942, 23.725], [7.556, 5.059, 24.006], [0.556, 1.177, 25.502], [4.051, 8.863, 25.545], [9.387, 1.196, 21.31], [4.054, 1.177, 25.5], [7.651, 2.542, 21.173], [4.024, 5.313, 21.831], [6.179, 4.783, 19.925], [2.288, 2.812, 19.902], [5.804, 9.201, 23.737], [7.556, 3.622, 25.54], [5.803, 1.228, 23.543], [5.802, 7.719, 25.116], [0.546, 0.085, 21.82], [0.605, 7.273, 19.0], [9.269, 8.958, 15.786], [4.052, 5.058, 24.008], [2.302, 9.197, 23.734], [6.419, 1.984, 18.601], [9.304, 1.223, 23.544], [0.561, 5.29, 21.94], [7.551, 6.424, 25.48], [0.415, 2.559, 21.614], [2.184, 1.256, 21.35], [0.535, 9.274, 18.116], [2.884, 7.014, 14.818], [4.052, 3.62, 25.541], [3.985, 8.454, 15.838], [3.96, 9.217, 20.26], [5.756, 6.349, 21.412], [2.623, 4.269, 16.16], [5.676, 5.084, 14.679], [7.415, 6.094, 12.853], [1.889, 5.59, 19.754], [0.276, 7.702, 20.996], [7.267, 9.738, 17.434], [5.792, 6.453, 13.646], [10.067, 2.447, 17.632], [7.442, 9.497, 20.513], [7.506, 7.811, 21.031], [2.959, 3.798, 12.845], [10.041, 8.991, 13.939], [1.317, 1.696, 17.11], [5.073, 10.443, 15.678], [9.63, 2.468, 19.44], [1.086, 6.596, 17.101], [5.259, 5.865, 18.146], [9.474, 0.728, 17.33], [0.776, 3.872, 18.081], [9.07, 9.362, 17.493], [2.344, 9.495, 15.93], [1.808, 5.803, 15.654], [6.274, 2.95, 20.129], [3.817, 1.452, 17.636], [6.756, 5.836, 17.352], [8.81, 10.24, 19.695], [4.338, 5.969, 12.602], [5.272, 7.112, 19.519], [9.035, 3.316, 16.603], [4.363, 4.254, 10.63]]}, "structure_after_r2SCAN": {"cell_angstrom": [10.5, 10.5, 31.0], "elements": "O Si O Si O O Si Si O Si O Si O O O O Si O O O O Si Si O O O Si O O O O O Si O O O O Si O O O O Si O O Si Si Si O O O Si O O Si O O O O O O Si Si O O O O O Si Si Si Si O Hf O O Hf O O O Hf Hf O O O Hf O Hf O Hf O O Hf O O O O Hf O O O O O Hf Hf O O Hf Hf O O Hf Hf O Hf O O Hf O O O O O O O O Hf O Hf O Hf O O O O O O Hf O O O Hf Hf Hf O O O O O O W W Ge O O Ge O O O O W O O W O W W O O O O O O O", "tags": "001110000111110001010111100110010101011101101011111100110110000000000011112222222112121111212222121111112121222222222121111222211122121211112111111111111111111111111111111111", "positions_angstrom": [[10.264, 2.8, 5.729], [2.263, 7.018, 7.273], [5.391, 7.774, 14.877], [7.556, 0.142, 12.316], [3.458, 8.053, 11.131], [3.798, 2.827, 8.518], [10.419, 5.594, 7.768], [8.931, 3.667, 6.237], [3.517, 6.931, 6.27], [4.539, 8.916, 11.899], [5.705, 1.974, 10.042], [4.302, 2.795, 10.032], [8.386, 4.216, 11.672], [4.698, 10.224, 10.95], [2.628, 7.058, 8.853], [5.298, 7.05, 8.094], [6.586, 6.3, 8.686], [8.619, 9.458, 12.738], [7.691, 7.498, 8.751], [9.005, 6.692, 10.889], [1.378, 5.684, 7.09], [0.578, 1.122, 12.667], [4.934, 0.294, 13.968], [9.095, 2.31, 10.11], [0.499, 0.156, 11.367], [4.754, 1.205, 6.576], [3.985, 2.627, 6.914], [7.219, 10.436, 10.77], [2.058, 1.33, 13.205], [5.816, 10.239, 8.547], [1.142, 0.468, 6.359], [3.976, 9.601, 13.336], [9.658, 3.0, 8.799], [4.523, 1.771, 13.458], [2.437, 2.69, 6.365], [0.134, 5.646, 14.292], [10.167, 6.987, 8.545], [7.836, 5.707, 11.393], [10.394, 0.52, 14.038], [6.436, 0.077, 13.464], [7.506, 3.908, 5.451], [0.998, 8.141, 10.713], [5.854, 0.35, 10.031], [3.308, 9.922, 7.669], [10.466, 2.577, 12.312], [5.055, 7.336, 6.506], [0.392, 9.549, 10.186], [9.066, 7.603, 9.557], [6.676, 5.699, 10.221], [8.117, 1.654, 12.46], [9.361, 9.153, 9.869], [3.415, 4.973, 11.788], [1.452, 8.335, 6.765], [1.031, 9.946, 8.765], [2.3, 7.244, 10.422], [3.283, 2.017, 11.023], [5.306, 8.948, 6.283], [2.191, 5.772, 11.101], [5.838, 8.091, 12.225], [5.923, 6.235, 5.641], [10.247, 4.506, 8.951], [1.723, 9.815, 7.344], [6.281, 4.722, 6.212], [6.855, 5.044, 7.702], [4.933, 3.802, 6.284], [8.547, 2.899, 7.62], [9.44, 5.187, 6.547], [0.447, 2.175, 8.214], [0.943, 2.064, 6.644], [4.836, 10.209, 7.241], [3.22, 2.256, 12.632], [8.99, 2.752, 11.663], [9.214, 5.69, 19.512], [1.724, 10.557, 17.425], [0.02, 6.626, 25.281], [0.014, 9.068, 25.343], [8.769, 2.68, 24.92], [1.765, 6.675, 23.322], [3.515, 6.625, 25.28], [1.766, 1.427, 23.338], [1.765, 7.921, 24.912], [2.293, 3.295, 17.692], [7.258, 10.688, 21.703], [8.766, 9.4, 23.529], [3.98, 4.353, 17.953], [5.268, 2.68, 24.92], [3.227, 10.657, 21.634], [5.069, 0.478, 17.576], [4.347, 2.589, 20.691], [1.931, 6.791, 21.219], [5.263, 6.679, 23.322], [8.607, 7.893, 18.19], [0.019, 5.262, 23.804], [1.766, 4.145, 23.523], [7.017, 9.068, 25.344], [0.017, 3.824, 25.339], [2.009, 0.292, 19.463], [8.766, 7.923, 24.913], [5.388, 10.131, 19.568], [1.932, 8.129, 19.585], [7.0, 5.602, 21.737], [3.62, 6.937, 16.897], [3.643, 9.519, 17.71], [8.723, 6.642, 21.213], [3.516, 10.514, 23.82], [3.648, 8.009, 21.519], [8.769, 6.675, 23.326], [0.091, 4.233, 20.0], [7.018, 10.516, 23.823], [5.268, 4.15, 23.525], [7.018, 1.382, 25.297], [1.767, 2.677, 24.921], [0.016, 10.514, 23.821], [8.77, 4.146, 23.521], [7.02, 5.262, 23.802], [0.02, 1.38, 25.297], [3.515, 9.066, 25.341], [8.91, 1.47, 21.203], [3.518, 1.38, 25.296], [7.16, 2.78, 20.938], [3.489, 5.494, 21.605], [5.617, 4.989, 19.724], [1.782, 2.97, 19.664], [5.268, 9.404, 23.533], [7.02, 3.824, 25.335], [5.267, 1.431, 23.338], [5.266, 7.922, 24.912], [0.02, 0.296, 21.568], [0.142, 7.377, 18.788], [8.873, 8.893, 15.715], [3.516, 5.261, 23.804], [1.766, 9.4, 23.53], [5.966, 2.161, 18.398], [8.768, 1.426, 23.34], [0.043, 5.491, 21.713], [7.015, 6.627, 25.275], [-0.089, 2.796, 21.443], [1.695, 1.428, 21.14], [0.055, 9.425, 17.924], [2.499, 7.171, 14.58], [3.516, 3.823, 25.337], [3.583, 8.571, 15.661], [3.436, 9.37, 20.059], [5.228, 6.539, 21.232], [2.131, 4.438, 15.933], [5.684, 5.091, 14.646], [7.389, 6.177, 12.874], [1.388, 5.757, 19.535], [-0.326, 7.899, 20.699], [6.813, 9.87, 17.254], [5.736, 6.491, 13.667], [9.601, 2.589, 17.408], [6.897, 9.664, 20.368], [6.988, 7.988, 20.825], [2.932, 3.832, 12.827], [9.331, 9.688, 14.331], [0.861, 1.832, 16.904], [4.789, 10.528, 15.543], [9.146, 2.524, 19.195], [0.619, 6.798, 16.834], [4.75, 6.034, 17.992], [9.038, 0.842, 16.963], [0.276, 4.022, 17.833], [8.57, 9.577, 17.621], [1.937, 9.619, 15.704], [1.372, 5.995, 15.413], [5.761, 3.151, 19.912], [3.354, 1.601, 17.391], [6.268, 6.099, 17.242], [8.278, 10.316, 19.413], [4.296, 6.025, 12.618], [4.719, 7.31, 19.338], [8.542, 3.436, 16.383], [4.358, 4.292, 10.642]]}, "run_times": ["melt and quench of 2 cells with the learned potential PET-MAD, 64 runs (174 atoms): 2,269 to 6,109 s each on 4 vCPUs (AMD EPYC, Intel Xeon).", "r²SCAN relaxation, 127 runs (174 atoms): 127 to 1,361 s each on 16 vCPUs (AMD EPYC, Intel Xeon).", "HSE06 single point, 4 runs (174 atoms): 421 to 807 s each on 16 vCPUs (AMD EPYC, Intel Xeon)."]}